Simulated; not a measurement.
{"material": "amorphous Hf₅₅Lu₃₄Al₁₁ oxide", "nominal_atomic_percent": {"Al": 3.96, "Hf": 19.82, "Lu": 12.25, "O": 63.96}, "how_its_cells_were_made": "The learned potential PET-MAD-S 1.6 cooled 6 melts of about 99 atoms (starting temperature 4100 to 4500 K) at 91 to 99 K/ps, with its pressure corrected to DFT's, to 45% of their starting temperature, and then to 300 K in a few ps. VASP, in r²SCAN+rVV10 without spin, then relaxed each glass's atoms and volume at 0 K. Springs kept the hot anions from pairing. So fast a quench leaves more disorder than a real glass has, and the composition may really crystallise or unmix.", "cell": "Number 4 of 6. One cell's values scatter about the glass's.", "atoms_in_the_cell": {"Al": 4, "Hf": 20, "Lu": 12, "O": 64}, "structure": {"method": "A learned potential's quench, last relaxed in r²SCAN+rVV10 by our DFT code.", "cubic_cell_side_angstrom": 10.999, "positions_angstrom": {"Al": [[5.46, 1.33, 0.25], [3.9, 0.33, 5.03], [9.96, 2.51, 10.09], [10.93, 0.75, 1.8]], "Hf": [[7.58, 9.39, 7.85], [8.14, 7.91, 0.21], [4.93, 3.29, 8.64], [8.51, 1.78, 6.98], [3.67, 5.57, 0.55], [0.03, 7.82, 5.09], [4.26, 8.64, 6.38], [3.93, 2.73, 3.04], [2.22, 2.71, 0.15], [10.73, 4.72, 6.09], [10.89, 10.77, 9.53], [3.04, 8.07, 3.59], [7.28, 4.2, 0.43], [7.83, 4.91, 8.18], [9.15, 5.37, 2.93], [7.64, 7.17, 5.39], [10.22, 7.59, 8.33], [5.75, 9.69, 2.82], [3.24, 0.34, 8.67], [2.83, 2.75, 6.11]], "Lu": [[0.04, 5.41, 10.61], [7.7, 2.0, 2.91], [2.34, 7.72, 9.46], [5.98, 6.39, 2.64], [2.95, 5.77, 6.38], [6.22, 3.71, 5.42], [1.43, 5.25, 3.12], [2.84, 11.0, 1.46], [0.8, 10.58, 6.04], [0.2, 8.25, 1.21], [5.13, 8.91, 10.75], [8.94, 10.55, 4.48]], "O": [[1.18, 7.51, 3.11], [4.23, 7.05, 10.37], [10.3, 1.04, 0.11], [9.92, 7.21, 10.52], [3.72, 6.38, 2.52], [9.69, 1.48, 8.71], [1.41, 1.78, 1.82], [6.57, 8.09, 3.96], [6.86, 2.24, 0.69], [7.05, 10.98, 3.38], [9.46, 9.55, 8.79], [2.61, 4.09, 1.68], [3.24, 2.24, 8.0], [0.86, 10.23, 1.69], [9.85, 6.48, 6.51], [8.3, 6.83, 8.6], [7.31, 5.44, 4.04], [9.19, 8.96, 1.36], [3.55, 4.04, 10.11], [7.91, 6.11, 1.27], [0.7, 6.31, 8.71], [5.77, 3.26, 3.28], [6.97, 5.56, 6.53], [10.74, 5.69, 1.76], [3.83, 0.71, 3.24], [4.6, 2.01, 5.28], [0.29, 8.61, 6.97], [2.85, 3.93, 4.37], [7.31, 0.21, 7.35], [8.57, 3.7, 1.97], [4.04, 2.03, 1.06], [5.53, 4.95, 1.09], [10.49, 4.38, 4.16], [3.28, 7.41, 7.58], [1.19, 6.1, 5.23], [1.26, 0.09, 8.11], [8.95, 4.02, 10.09], [0.74, 9.06, 10.12], [6.75, 3.03, 7.56], [6.99, 8.97, 9.81], [6.36, 4.56, 9.56], [9.6, 0.93, 2.91], [8.59, 8.85, 6.11], [3.6, 9.56, 9.47], [5.02, 1.4, 9.54], [2.25, 0.81, 10.43], [5.36, 10.73, 0.93], [2.2, 1.03, 5.34], [1.43, 4.02, 6.79], [4.36, 4.21, 6.86], [9.89, 0.66, 6.03], [4.55, 9.67, 4.51], [9.31, 3.81, 7.21], [0.52, 3.34, 10.29], [3.74, 9.09, 2.01], [2.18, 8.91, 5.23], [3.92, 10.63, 6.81], [4.1, 7.02, 5.05], [9.35, 7.11, 4.07], [10.77, 9.64, 4.36], [7.83, 2.34, 5.08], [1.79, 6.51, 0.25], [6.16, 8.3, 6.85], [6.33, 8.2, 1.41]]}}, "density": {"method": "The volume that VASP's r²SCAN+rVV10 gave after the learned potential's quench.", "known_error": "It was 4% from the measured density (root mean square) in 45 oxide glasses and dense films.", "g_per_cm3": 8.49}, "thermal_conductivity": {"method": "Calculated by the harmonic theory of Allen and Feldman, in r²SCAN+rVV10 without spin, by our plane-wave PAW DFT code. That relaxed the cell's atoms again at its volume, to 0.003 eV/Å, and found its force constants by perturbation theory, at 500 eV and Γ. They were interpolated to 4×4×4 wavevectors, with the long-ranged forces of the Born charges. A mode's diffusivity sums its couplings to the others by the heat flux, and we gave that sum's delta function a Gaussian's standard deviation of 1.1 meV, which is four spacings of the lower half of the modes. The modes have Bose–Einstein statistics, and the structure is frozen at every temperature. Anharmonicity, the long free paths of sound waves, any electrons' heat and a film's interfaces are left out.", "known_error": "It usually reads low, and it failed its check on films. For about 55 bulk oxide glasses at room temperature, it gave a median 0.8 of the measured value, and 0.65 to 1.1 for eight in ten. About a quarter of those were measured as diffusivities, which we multiplied by our own heat capacities. For 19 oxide and nitride films the median was 0.8 too, but that range was 0.5 to 1.6, and it predicted the changes between one laboratory's films no better than assuming none. In–Zn and In–Ga–Zn oxides read 0.45 to 0.75, and no oxide of Hf or Zr could be checked. Other temperatures are nearly unchecked, and the cold values can be much lower still, as Si₃N₄'s was at 100 K.", "at_300_k_w_per_m_k": 0.707, "along_x_y_and_z_at_300_k_w_per_m_k": [0.693, 0.713, 0.717], "by_temperature_w_per_m_k": {"100 K": 0.359, "150 K": 0.484, "200 K": 0.582, "250 K": 0.655, "300 K": 0.707, "400 K": 0.774, "500 K": 0.812, "600 K": 0.834}}, "dielectric_response": {"method": "Perturbation theory in r²SCAN+rVV10 by our DFT code, on a shifted 2×2×2 mesh, with the ions' part from the harmonic modes at Γ. One soft mode can dominate that part in a cell.", "known_error": "These weren't themselves checked against measurements. In 356 oxide cells both constants were a median 2% above those of a method in VASP, whose static constant erred by about 25% against measured oxides. That one was 1.6 to 1.8 times too high for five of nine films with much La or Zr, and only 0.4 to 0.6 of the four highest measured constants, those of Nb₂O₅, SrTa₂O₆, LaLuO₃ and a bismuth borate.", "electronic_dielectric_constant": 3.88, "static_dielectric_constant": 15.6, "mean_born_charges_e": {"Al": 2.89, "Hf": 4.79, "Lu": 3.67, "O": -2.36}}, "run_times": ["r²SCAN+rVV10 relaxation, perturbation theory with a field and Allen–Feldman sums in our DFT code (100 atoms): 804 s on 16 vCPUs (AMD EPYC)."]}